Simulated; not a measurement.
{"formula": "SnBr2", "space_group": "P6_3/m", "property": "electric field gradients and quadrupole couplings", "method": {"name": "r²SCAN+rVV10", "program": "dft", "known_error": "In our tests on 74 crystals, 83 quadrupole couplings of various elements lay typically 10% from the measured ones, and within 25% four times in five, though small ones can be far off."}, "notes": ["The gradients are for atoms at rest. Vzz is the tensor's principal value of largest size. A coupling is the size of eQVzz/h, for the isotope's tabulated quadrupole moment Q (Stone, IAEA, INDC(NDS)-0833, 2021). A site's number counts its element's sites in the structure's order.", "Spin–orbit coupling is left out, which can move the gradients at and beside Sn. In our tests it moved some heavy elements' by next to nothing, and Bi's in Bi₂Se₃ by over half.", "The remaining notes are on the crystal's structure and ground state.", "The gap of a halide in r²SCAN+rVV10 is typically 25 to 35% too narrow, by our tests."], "caution": "Some of these results are doubtful; see the notes after them.", "structure": {"cell": {"a": 12.351, "c": 4.326}, "sites": [["Sn", "6h", 0.1061, 0.4138, 0.25], ["Br", "6h", 0.2417, 0.2344, 0.25], ["Br", "6h", 0.5177, 0.1358, 0.25]], "relaxed_in": "r²SCAN+rVV10", "starting_structure": "a calculated one from the Materials Project"}, "values": {"sites": {"Sn": {"Vzz_1e21_V_per_m2": -5.59, "asymmetry": 0.87}, "Br1": {"Vzz_1e21_V_per_m2": -19.5, "asymmetry": 0.45, "Vzz_axis": "at right angles to c", "isotope": "79Br", "quadrupole_coupling_size_MHz": 146, "highest_NQR_line_MHz": 75.2}, "Br2": {"Vzz_1e21_V_per_m2": 12.2, "asymmetry": 0.35, "Vzz_axis": "at right angles to c (towards a neighbouring Sn)", "isotope": "79Br", "quadrupole_coupling_size_MHz": 91.1, "highest_NQR_line_MHz": 46.5}}}, "ground_state": {"method": "r²SCAN+rVV10", "program": "dft", "energy_above_hull_meV_per_atom": 0, "magnetic_order": "none"}, "notes_on_the_results": {"notes": ["By Löwdin's projections, Br1's p orbital along the axis of Vzz holds 1.90 electrons, and the two across it 1.71 each on average; Br2's p orbital along the axis of Vzz holds 1.70 electrons, and the two across it 1.83 each on average. These counts move charge from anions to cations, so they compare only between sites with like neighbours, and to about 0.03 electron. In our tests an imbalance of under 0.2 electron followed the gradient poorly.", "Where the asymmetry is near 1, Vzz's sign and axis say little."]}, "run_times": {"this_property": ["r²SCAN+rVV10 single point with electric field gradients (18 atoms, 81 k-points): 14 s on 16 vCPUs (AMD EPYC).", "r²SCAN+rVV10 single point (18 atoms, 81 k-points): 15 s on 16 vCPUs (AMD EPYC).", "Together these used 7.7 vCPU-minutes."]}}